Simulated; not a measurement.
{"formula": "BaMgSn6", "space_group": "P4/mmm", "property": "orbital make-up of the electronic states", "method": {"name": "r²SCAN, with Löwdin's projections of the states", "program": "our DFT code", "known_error": "In our tests on 61 crystals, our DFT code and VASP agreed within 0.05 eV on a centre and 1 point on a share nine times in ten, but another choice of orbitals often changes a share by 10 to 60% of itself, and typically moves a centre by 0.1 eV, or by 0.3 for an early metal's d and 0.7 for a metal's p."}, "notes": ["Our DFT code projects the states on free atoms' orbitals, made orthogonal by Löwdin's method, and our own script averages over energy, so counts and shares are approximate.", "A shell's centre is the mean energy of the middle 80% of its filled states, over all its element's atoms, and its marks are the means around their 10% and 90% points. Its count includes its share of the bonds, so a formally empty shell has one too.", "Energies are from the Fermi level, and states are counted down to −17 eV. A shell may have gaps between its marks, so its centre is a mean and needn't be a level. Weight in a distant band can pull a mark far out, and the centre too.", "Densities of states are of both spins, and are converged to about 5%, except beside narrow peaks and in dips. Those at the Fermi level are averaged over about 0.1 eV, so beside a steep edge they take in its tail.", "The rest of the states lies in shells that aren't named, such as most elements' outer s, or in no orbital, as between the atoms. Most metals' empty p shells aren't projected on, so their neighbours' counts and shares take in part of that weight.", "The empty d shell of Ba is projected on for the shares, and not for the counts.", "The d shell of Ba is wide enough to take in part of the neighbours' states, so its weight at the Fermi level can be too high.", "These states are calculated without spin–orbit coupling, which would split Ba 5p and Sn 5p.", "The remaining notes are on the crystal's structure and ground state.", "r²SCAN puts grey tin, the reference for Sn, about 0.1 eV per atom too far below white tin, the metal (against the real difference in Mehl et al., arXiv:2010.07168). So a metal's formation energy can be about 0.1 eV too high for each Sn atom, as our fit to measured intermetallics also finds, with a wide scatter. That changes its energy above the hull only where elemental Sn is a competing phase."], "structure": {"cell": {"a": 5.708, "c": 7.628}, "sites": [["Ba", "1a", 0, 0, 0], ["Mg", "1b", 0, 0, 0.5], ["Sn", "2h", 0.5, 0.5, 0.1927], ["Sn", "4i", 0, 0.5, 0.3118]], "relaxed_in": "r²SCAN", "starting_structure": "a calculated one from the Alexandria database"}, "values": {"filled_shells": {"Ba 5p": {"electrons_per_atom": 6.0, "centre_eV": -14.34, "lower_mark_eV": -14.4, "upper_mark_eV": -14.3}, "Sn 5s": {"electrons_per_atom": 1.6, "centre_eV": -7.28, "lower_mark_eV": -9.8, "upper_mark_eV": -2.7}, "Sn 5p": {"electrons_per_atom": 2.8, "centre_eV": -2.82, "lower_mark_eV": -7.5, "upper_mark_eV": -0.7}}, "states_at_the_fermi_level_per_eV_per_atom": 0.55, "mean_states_per_eV_per_atom_in_ranges_from_the_fermi_level": {"−1.5 to 0 eV": 0.47, "−0.3 to 0 eV": 0.38, "0 to 0.3 eV": 0.57, "0 to 1.5 eV": 0.48}, "shares_at_the_fermi_level_percent": {"Sn 5p": 68, "Sn 5s": 13, "Ba 5d": 11, "the rest": 8}, "states_at_the_fermi_level_per_eV_per_atom_of_its_element": {"Ba 5d": 0.47, "Sn 5s": 0.096, "Sn 5p": 0.5}}, "ground_state": {"method": "r²SCAN", "program": "our DFT code", "energy_above_hull_meV_per_atom": 138, "magnetic_order": "none"}, "notes_on_the_results": {"notes": ["Within 1.5 eV of the Fermi level the density of states, per eV and atom and averaged over about 0.1 eV, is highest (0.62) at +0.10 eV. Within 1.5 eV of the Fermi level it is lowest (0.34) at −0.20 eV."]}, "run_times": {"this_property": ["Our DFT code, r²SCAN single point with density of states, 2 runs (8 atoms, 180 k-points, 1,296-point k-mesh for the density of states): 18 to 31 s each on 16 vCPUs (Intel Xeon).", "Of these, the runs added for the analysis of the shells (methods run: r²SCAN) used 4.8 vCPU-minutes.", "Of these, the runs added for the analysis of the Fermi level (methods run: r²SCAN) used 8.3 vCPU-minutes.", "A calculation may also rest on runs that weren't added for it."]}}